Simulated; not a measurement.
{"formula": "ZrRh", "space_group": "Pnma", "property": "plasma frequency and Fermi velocity", "method": {"name": "r²SCAN", "program": "The DFT code and BoltzTraP2 26.3.1", "known_error": "In our tests on 28 metals, its plasma frequencies missed the measured ones by 13% in the median and were mostly too high, most of all in the magnets Fe and FeSn, at 1.7 and 2.6 times the measured."}, "notes": ["BoltzTraP2 interpolated the bands from 1584 irreducible k-points. The sums over the Fermi surface are at 300 K, without spin–orbit coupling. The plasma frequency is Drude's, unscreened. All electrons are taken to have one mean free path λ, which isn't calculated. Correlations that make electrons heavier are left out."], "caution": "Some of these results are doubtful; see the notes after them.", "values": {"plasma_frequency_eV": 3.09, "rms_fermi_velocity_1e5_m_per_s": 4.13, "resistivity_times_mean_free_path_1e-16_ohm_m2": 22.6, "lowest_plasma_frequency_eV": 2.8, "highest_plasma_frequency_eV": 3.26, "resistivity_times_mean_free_path_along_best_axis_1e-16_ohm_m2": 20.5, "resistivity_times_mean_free_path_along_worst_axis_1e-16_ohm_m2": 26.5}, "structure": {"cell": {"a": 6.147, "b": 4.474, "c": 5.261}, "sites": [["Zr", "4c", 0.1763, 0.25, 0.141], ["Rh", "4c", 0.0466, 0.25, 0.6701]], "relaxed_in": "r²SCAN", "starting_structure": "a calculated one from the Materials Project"}, "ground_state": {"method": "r²SCAN", "program": "dft", "energy_above_hull_meV_per_atom": 0, "magnetic_order": "none"}, "notes_on_the_results": {"notes": ["The plasma frequency is 3.26 eV along b, 3.19 along a and 2.80 along c, with a root mean square of 3.09.", "The resistivity times λ is 20.5 × 10⁻¹⁶ Ω m² along b, 21.5 along a and 26.5 along c, with a harmonic mean of 22.6.", "These figures aren't quite converged: between the two densest k-meshes that were used, the lowest, the middle and the highest plasma frequency differ by 0.00, 0.02 and 0.17 eV, and their root mean square by 2%."]}, "run_times": {"this_property": ["r²SCAN single point with band energies (8 atoms, 300 k-points, bands at 100 k-points): 11 s on 4 vCPUs (AMD EPYC).", "r²SCAN single point with band energies, 7 runs (8 atoms, 300 k-points): from 6 s (bands at 246 k-points) to 18 s (bands at 320 k-points) on 16 vCPUs, summing to 93 s.", "BoltzTraP2, band interpolation and Boltzmann transport, 4 runs (8 atoms, 7 bands): from 3 s (100 irreducible k-points) to 15 s (1,584 irreducible k-points) on 4 vCPUs (AMD EPYC), summing to 27 s.", "Together these used 27 vCPU-minutes."]}}